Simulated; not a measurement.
{"formula": "Mg5Pd3", "space_group": "P-62m", "property": "optical response and colour of a metal", "method": {"name": "r²SCAN", "program": "dft", "known_error": "In our tests on 21 metals, its reflectance near 633 nm missed the measured one by 4 percentage points in the median, but by 19 to 28 in copper, TiN and AuAl₂, and in an earlier test by 38 in VN."}, "notes": ["The spectrum is that of independent particles, without local fields or spin–orbit coupling. The free electrons' damping isn't calculated, but taken as 0.1 eV. The transitions between bands are smeared by 0.1 eV, and their lifetimes, which would smooth peaks and dips, are left out.", "A reflectance is a flat surface's at normal incidence, and the colour is that of its mirror reflection in daylight. They and ε are means over polarisations. The film is free-standing and has that mean ε, and the sunlight is AM1.5G. The sphere is far smaller than the wavelength, and a value for a range is a mean over photon energy.", "The lowest plasmon is taken as the first energy at which ε₁ rises through zero with an ε₂ under 2, or under 5 if that zero is sharp. The strongest peak of energy loss can lie far higher."], "structure": {"cell": {"a": 7.364, "c": 2.923}, "sites": [["Mg", "2c", "1/3", "2/3", 0], ["Mg", "3f", 0.2412, 0, 0], ["Pd", "3g", 0.6228, 0, 0.5]], "relaxed_in": "r²SCAN", "starting_structure": "a calculated one from the Alexandria database"}, "values": {"unscreened_plasma_energy_of_free_electrons_eV": 6.28, "least_unscreened_plasma_energy_over_polarisations_eV": 5.54, "polarisation_of_plasmon_and_onset": "across c", "lowest_plasmon_eV": 7.49, "interband_onset_eV": null, "reflectance_percent": {"450 nm": 60, "550 nm": 59, "633 nm": 65, "650 nm": 65}, "permittivity_at_633_nm": {"ε1": -8.1, "ε2": 10}, "interband_ε2": {"0.5 eV": 50, "0.75 eV": 27, "1 eV": 27, "1.25 eV": 24, "1.5 eV": 13, "2 eV": 9.8, "3 eV": 8.6, "5 eV": 4.1}, "plasmonic_quality_−ε1/ε2_at_633_nm": 0.78, "colour_CIELAB": {"L*": 82, "a*": 2, "b*": 1, "C*": 2}, "sunlight_absorbed_by_an_opaque_piece_percent": 30, "daylight_through_a_10_nm_film_percent": 34, "width_of_hyperbolic_range_eV": 0.0, "absorption_of_a_small_sphere_in_water_um2_per_um3": {"400 to 700 nm": 20, "700 to 1350 nm": 5.5}, "mean_interband_ε2_from_800_to_2500_nm": 26}, "ground_state": {"method": "r²SCAN", "program": "dft", "energy_above_hull_meV_per_atom": 40, "magnetic_order": "none"}, "notes_on_the_results": {"notes": ["The free electrons' plasma energy is 6.28 eV (6.6 across c and 5.5 along c). The plasmon is given for light polarised across c, where the crystal conducts best. With the transitions between bands, the lowest plasmon lies at 7.49 eV, where that polarisation's ε₁ rises through zero and ε₂, with the free electrons' part, is 1.9. By axis, the lowest plasmons are: 7.49 eV across c and none under 8 eV (a zero at 1.59 eV is too damped) along c.", "Up to 8 eV, the mean ε₂ of the transitions between bands has a local peak of 13 at 2.3 eV. For light polarised across c, the ε₂ of the transitions between bands is already over 1 at 0.3 eV, the lowest energy that is looked at, so no onset is given. A clear window, in which it stays under 1 just above the plasmon, is looked for only where the plasmon lies under 5 eV.", "At 633 nm, by axis, ε is −14 + 9.5i across c and 4.3 + 12i along c. Depending on the polarisation, it reflects 77% across c and 41% along c, a contrast of 36 points.", "The absorption of a small sphere of it in water has no strong, clear peak between 0.5 and 5 eV, but rises to 119 μm² per μm³ by 5 eV. The sphere's plasmon needs ε₁ near −3.5 and a small ε₂.", "From 1.59 eV to 2.34 eV, ε₁ is negative for one polarisation and positive for another, and that is the widest of several such stretches. But to count as hyperbolic it has to be larger in size than ε₂ in both, and no such range is 0.05 eV wide. Within that stretch it comes nearest at 2.08 eV, where ε is −11 + 8.8i across c and 5.2 + 14i along c."]}, "run_times": {"this_property": ["r²SCAN single point with independent-particle optics (8 atoms, 540 k-points, 111 bands, k·p interpolation between the k-points): 2.1 min on 4 vCPUs (Intel Xeon)."]}}